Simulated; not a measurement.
{"formula": "Mg8GaAl2", "space_group": "Immm", "property": "electric field gradients and quadrupole couplings", "method": {"name": "r²SCAN", "program": "dft", "known_error": "In our tests on 74 crystals, 83 quadrupole couplings of various elements lay typically 10% from the measured ones, and within 25% four times in five, though small ones can be far off."}, "notes": ["The gradients are for atoms at rest. Vzz is the tensor's principal value of largest size. A coupling is the size of eQVzz/h, for the isotope's tabulated quadrupole moment Q (Stone, IAEA, INDC(NDS)-0833, 2021). A site's number counts its element's sites in the structure's order."], "caution": "Some of these results are doubtful; see the notes after them.", "values": {"sites": {"Mg1": {"Vzz_1e21_V_per_m2": -0.54, "asymmetry": 0.35, "isotope": "25Mg", "quadrupole_coupling_size_MHz": 2.58, "highest_NQR_line_MHz": 0.755}, "Mg2": {"Vzz_1e21_V_per_m2": -0.1, "asymmetry": 0.59, "isotope": "25Mg", "quadrupole_coupling_size_MHz": 0.501, "highest_NQR_line_MHz": 0.142}, "Mg3": {"Vzz_1e21_V_per_m2": 0.97, "asymmetry": 0.7, "isotope": "25Mg", "quadrupole_coupling_size_MHz": 4.65, "highest_NQR_line_MHz": 1.29}, "Ga": {"Vzz_1e21_V_per_m2": -3.79, "asymmetry": 0.79, "isotope": "69Ga", "quadrupole_coupling_size_MHz": 15.7, "highest_NQR_line_MHz": 8.62}, "Al": {"Vzz_1e21_V_per_m2": -0.51, "asymmetry": 0.81, "Vzz_axis": "along a", "isotope": "27Al", "quadrupole_coupling_size_MHz": 1.8, "highest_NQR_line_MHz": 0.491}}}, "structure": {"cell": {"a": 4.848, "b": 6.568, "c": 14.417}, "sites": [["Mg", "4g", 0, 0.2615, 0], ["Mg", "4i", 0, 0, 0.1783], ["Mg", "8l", 0, 0.2361, 0.3544], ["Ga", "2b", 0, 0.5, 0.5], ["Al", "4j", 0.5, 0, 0.3197]], "relaxed_in": "r²SCAN", "starting_structure": "a calculated one from the Alexandria database"}, "ground_state": {"method": "r²SCAN", "program": "dft", "energy_above_hull_meV_per_atom": 44, "magnetic_order": "none"}, "notes_on_the_results": {"notes": ["At Al, a coarser mesh of k-points changes the gradient by 5%.", "By Löwdin's projections, Al's p orbital along the axis of Vzz holds 1.28 electrons, and the two across it 1.27 each on average. These counts move charge from anions to cations, so they compare only between sites with like neighbours, and to about 0.03 electron. In our tests an imbalance of under 0.2 electron followed the gradient poorly.", "At Mg1, Mg2, Mg3 and Ga, a coarser mesh of k-points may change the gradient by up to a quarter, or by 0.04 × 10²¹ V/m² where it is small.", "Where the asymmetry is near 1, Vzz's sign and axis say little."]}, "run_times": {"this_property": ["r²SCAN single point with electric field gradients, 2 runs (11 atoms): 7 s (432 k-points) and 11 s (960 k-points) on 16 vCPUs (AMD EPYC).", "r²SCAN single point (11 atoms, 432 k-points): 10 s on 16 vCPUs (AMD EPYC).", "Together these used 7.5 vCPU-minutes."]}}